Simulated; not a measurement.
{"formula": "Sr4CoTaO8", "space_group": "Cmmm", "property": "spin–orbit splittings at the band edges", "method": {"name": "r²SCAN with spin–orbit coupling", "program": "dft", "known_error": "In our tests on 11 semiconductors with no atom heavier than tellurium, r²SCAN's split-off energies were typically 5% under the measured ones (in Carrier and Wei, arXiv:cond-mat/0403409), while its gaps are usually too narrow, and its spin splittings have had only one test against measurement (Sakano et al., arXiv:1205.3005)."}, "notes": ["The bands, and so the gap, were made self-consistent with spin–orbit coupling, with no atom moved.", "The crystal has an inversion, which with time reversal keeps every level twofold, so no band's spins are split.", "Coordinates of k are in the reciprocal axes of the conventional cell.", "The remaining notes are on the crystal's structure and ground state.", "In a compound of low-spin Fe, Co or Ni without moments, the gap in r²SCAN+U can be too wide as well as too narrow."], "structure": {"cell": {"a": 5.462, "b": 12.661, "c": 5.445}, "sites": [["Sr", "4i", 0, 0.3514, 0], ["Sr", "4j", 0, 0.1443, 0.5], ["Co", "2a", 0, 0, 0], ["Ta", "2c", 0.5, 0, 0.5], ["O", "4i", 0, 0.1575, 0], ["O", "4j", 0, 0.3403, 0.5], ["O", "8o", 0.2468, 0, 0.247]], "relaxed_in": "r²SCAN+U (U = 2.3 eV on Co)", "starting_structure": "a calculated one, made by putting other elements into a structure from the Materials Project or the Crystallography Open Database and relaxing it with the learned potential PET-OMat"}, "values": {"r²SCAN_gap_without_the_coupling_eV": 1.7, "r²SCAN_gap_with_the_coupling_eV": 1.69, "valence_top_at": "zone-boundary point k = (0, 1, 0)", "conduction_bottom_at": "zone-boundary point k = (0, 1, 0)", "valence_spin_splitting_meV": 0, "valence_spin_splitting_coefficient_α_eV_Å": 0, "conduction_spin_splitting_meV": 0, "conduction_spin_splitting_coefficient_α_eV_Å": 0}, "ground_state": {"method": "r²SCAN+U", "program": "dft", "energy_above_hull_meV_per_atom": 0, "magnetic_order": "none"}, "notes_on_the_results": {"notes": ["Without the coupling, neither edge is a threefold level that lies clear of the other bands, so no split-off energy is given."]}, "run_times": {"this_property": ["r²SCAN single point, 2 runs (14 atoms): 9 s (75 k-points) and 14 s (200 k-points) on 4 vCPUs (AMD EPYC).", "r²SCAN single point with band energies, 2 runs (14 atoms, 75 k-points): 8 s (bands at 4 k-points) and 18 s (bands at 62 k-points) on 4 vCPUs (AMD EPYC).", "r²SCAN+SOC single point with band energies (14 atoms, 75 k-points, with a search for the band edges over many further k-points): 12 s on 16 vCPUs (AMD EPYC).", "Together these used 6.5 vCPU-minutes."]}}